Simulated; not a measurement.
{"conductor": "Nb (bcc)", "boundary": "Σ33 (118)[1-10] symmetric tilt boundary", "disorientation_deg": 20.1, "series": ["The resistance of grain boundaries in Nb (bcc): symmetric tilt about [1-10]", "The resistance of the Σ33 (118)[1-10] symmetric tilt boundary in cubic conductors"], "method": "Landauer transmission at zero bias between two semi-infinite perfect crystals, from plane-wave PAW DFT in our DFT code, in r²SCAN, PBEsol and LAK (the meta-GGA of Lebeda, Aschebrock and Kümmel), all on one structure. The junction's potential comes from a slab of 120 atoms, with about 15 Å or more of each crystal, k-points that span 38 Å or more, a Gaussian smearing of 0.1 eV and no search for lower electronic states. Each crystal's potential comes from a bulk run of its own. The plane waves fade out smoothly around 330 eV in r²SCAN, 300 eV in PBEsol and 570 eV in LAK. The conductance per area, G, is averaged over the electrons' energies at 300 K, with the atoms at rest, and is summed over 428 inequivalent k-points in r²SCAN, which the program refined. With G₁ and G₂ the perfect crystals' ballistic conductances, the specific resistance is 1/G − (1/G₁ + 1/G₂)/2, a formula that takes the arriving electrons' directions to be randomised. 1 fΩ m² is 10⁻¹⁵ Ω m². In r²SCAN, PBEsol and LAK we left out the program's second self-consistent run, at 300 K and on refined k-points.", "structure_found_by": "The clean boundary is flat, ordered and at 0 K. 903 trials on interatomic potentials, ranked by the learned potential PET-MAD, proposed its forms. r²SCAN relaxed the best in a periodic bicrystal, whose boundaries are about 13 Å apart, and this is the lowest that ended soundly, or the simplest that ties with it. It was then set between two perfect crystals at r²SCAN's lattice, which were held at the offset of that bicrystal's grains, and r²SCAN relaxed the 19 Å between them again, in a slab with about 7 Å or more of each.", "tests": "On 15 ordered grain boundaries in 11 conductors, 25 Å of each crystal in the slab changed the resistance by at most 0.5%. Relaxing a region about 10 Å thicker around each of those boundaries changed its resistance by at most 2%. As a second code, SIESTA with TBtrans repeated 200 of our smaller ordered boundaries in PBEsol, on the same structures and by the same formula. Of those, 95 had a guest, and 183 were drawn at random. It gave no result on 2 more. Our DFT code's whole resistance differed from SIESTA's by a median 1.3%, and by at most 20%.", "lab_check": "This method missed its lab check. As a share of what measured polycrystals show for each boundary crossed, which is itself uncertain by up to twofold, the median resistance of clean coincidence boundaries was about 90% in Al, 20% in Cu and 20% in Ni. Against less certain measurements it was about 50% in Au and 80% in Mo. Aluminium's coherent twin resisted 9 times as much as in its one measurement, in each of two programs. Earlier studies by this method missed too, as real boundaries in bulk metals resisted more than the calculated ones.", "results": {"r²SCAN": {"specific_resistance_fOhm_m2": 0.6, "conductance_per_fOhm_m2": 0.8951, "perfect_crystal's_ballistic_conductance_per_fOhm_m2": 1.93, "percent_of_channels_reflected": 53.7, "program's_estimate_of_the_k_sum's_error_in_the_conductance_percent": 0.8}, "PBEsol": {"specific_resistance_fOhm_m2": 0.582, "conductance_per_fOhm_m2": 0.9142, "perfect_crystal's_ballistic_conductance_per_fOhm_m2": 1.95, "percent_of_channels_reflected": 53.2, "program's_estimate_of_the_k_sum's_error_in_the_conductance_percent": 0.8}, "LAK": {"specific_resistance_fOhm_m2": 0.62, "conductance_per_fOhm_m2": 0.8738, "perfect_crystal's_ballistic_conductance_per_fOhm_m2": 1.91, "percent_of_channels_reflected": 54.2, "program's_estimate_of_the_k_sum's_error_in_the_conductance_percent": 0.8}}, "range_across_methods_as_percent_of_their_mean": 6.4, "resistivity_that_one_such_boundary_across_a_line_every_10_nm_would_add_uOhm_cm": {"r²SCAN": 6.0, "PBEsol": 5.82, "LAK": 6.2}, "copper_calculated_likewise": {"boundary": "Σ5 (210)[001] symmetric tilt boundary", "specific_resistance_fOhm_m2": {"r²SCAN": 0.142, "PBEsol": 0.14, "LAK": 0.146}, "this_boundary's_over_that": {"r²SCAN": 4.2, "PBEsol": 4.2, "LAK": 4.2}}, "the_boundary": {"about": "In r²SCAN, for the clean boundary in the periodic bicrystal. A bond joins atoms within 3.99 Å. An atom is disturbed if its neighbours lie, as a root mean square, over a tenth of the shortest bond from their places in either grain.", "lattice_constants_A": [3.303, 3.303, 3.303], "energy_J_m2": 0.962, "excess_volume_A3_per_A2": 0.08, "repeat's_area_A2": 44.3, "the_boundary's_plane_is": "no mirror or glide plane", "disturbed_atoms_per_nm2": 31.6, "net_bonds_missing_per_nm2": 0.0, "shortest_distances_A": {"bicrystal": {"Nb–Nb": 2.56}, "bulk": {"Nb–Nb": 2.86}}}, "its_electrons": {"method": "r²SCAN", "percent_reflected_at_0.15_eV_below_the_Fermi_level_at_it_and_0.15_eV_above": [56, 54, 52], "least_and_most_Bader_charge_e": {"between_the_crystals": {"Nb": [-0.18, 0.08]}, "in_the_lower_crystal": {"Nb": -0.01}}}, "structure": {"repeat_in_the_plane_A": [[4.6718, 0.0, 0.0], [2.3359, 9.4884, 0.0]], "lower_crystal": {"fills_the_heights_below_A": 3.294, "vectors_A": [[-4.6718, 0.0, 0.0], [-2.3359, -9.4884, 0.0], [2.3359, 2.3002, 0.4066]], "atoms_A": [["Nb", 5.256, 4.744, 6.344]]}, "atoms_between_A": [["Nb", 2.924, 7.619, 3.495], ["Nb", 2.925, 0.438, 3.895], ["Nb", 5.248, 2.742, 4.301], ["Nb", 2.912, 5.035, 4.717], ["Nb", 5.268, 7.345, 5.106], ["Nb", 0.601, 0.155, 5.53], ["Nb", 2.905, 2.456, 5.923], ["Nb", 5.232, 4.753, 6.355], ["Nb", 2.932, 7.058, 6.737], ["Nb", 5.284, 9.356, 7.167], ["Nb", 0.588, 2.171, 7.559], ["Nb", 2.899, 4.477, 7.983], ["Nb", 5.219, 6.774, 8.361], ["Nb", 2.917, 9.089, 8.784], ["Nb", 3.007, 1.891, 9.177], ["Nb", 5.309, 4.215, 9.584], ["Nb", 2.764, 6.493, 9.999], ["Nb", 5.114, 8.823, 10.373], ["Nb", 0.846, 1.597, 10.869], ["Nb", 3.19, 3.931, 11.149], ["Nb", 4.852, 6.272, 11.763], ["Nb", 2.476, 8.493, 11.917], ["Nb", 1.168, 3.659, 12.688], ["Nb", 3.504, 1.525, 12.688], ["Nb", 4.531, 8.493, 13.458], ["Nb", 2.156, 6.272, 13.612], ["Nb", 3.818, 3.931, 14.226], ["Nb", 1.49, 1.597, 14.506], ["Nb", 6.565, 8.823, 15.002], ["Nb", 4.244, 6.493, 15.376], ["Nb", 1.698, 4.215, 15.791], ["Nb", 4.0, 1.891, 16.198], ["Nb", 4.09, 9.089, 16.592], ["Nb", 1.789, 6.774, 17.014], ["Nb", 4.109, 4.477, 17.392], ["Nb", 1.748, 2.171, 17.817], ["Nb", 6.396, 9.356, 18.208], ["Nb", 4.076, 7.058, 18.638], ["Nb", 1.776, 4.753, 19.021], ["Nb", 4.103, 2.456, 19.452], ["Nb", 1.735, 0.155, 19.845], ["Nb", 6.411, 7.345, 20.269], ["Nb", 4.096, 5.035, 20.658], ["Nb", 1.76, 2.742, 21.075], ["Nb", 4.083, 0.438, 21.48], ["Nb", 4.084, 7.619, 21.88]], "upper_crystal": {"fills_the_heights_above_A": 22.081, "vectors_A": [[4.6718, 0.0, 0.0], [2.3359, 9.4884, 0.0], [-2.3359, -2.3002, 0.4066]], "atoms_A": [["Nb", 1.751, 4.744, 19.032]]}}, "run_times": ["r²SCAN relaxation between two leads, in our DFT code (80 atoms): 87 s on 32 vCPUs (Intel Xeon).", "r²SCAN transmission in our DFT code (120 atoms): 122 s on one H100.", "PBEsol transmission in our DFT code (120 atoms): 137 s on one H100.", "LAK transmission in our DFT code (120 atoms): 127 s on one H100."]}